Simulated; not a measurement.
{"formula": "V5Si3", "space_group": "P6_3/mcm", "property": "surface energy and work function", "of": {"face": "(0 0 0 1)", "terminations": ["V3Si3, with 2 V at 1.20 Å beneath it as cut", "2 V, with V3Si3 at 1.20 Å beneath it as cut"]}, "method": {"name": "r²SCAN on a slab", "program": "dft", "known_error": "In our r²SCAN tests on four faces of Fe and Ni, work functions were 0.25 to 1.0 eV too low, and Fe's mean surface energy matched measurement; other magnets' are untested."}, "notes": ["Those differ slightly, which adds to the error of any difference between the runs, and can by itself fail a check.", "The slab was started in the crystal's magnetic order, and no other was tried at the face.", "The surface stress is rough: in our test on one face of a metal, it went from 0.8 to 1.9 N/m with the mesh and the thickness.", "The moments are sizes, for each element's outermost atoms, however deep those lie. Each is within a sphere whose radius is about 0.4 of its atom's shortest bond, so a change in that bond at the face changes the value by that alone.", "The cut breaks 32.0 V–V (2.40 to 2.98 Å) and 27.4 V–Si (2.49 to 2.62 Å) bonds per nm², for the two new faces together.", "The slab's two sides differ, so its energy and stress are their means, and any pair of numbers is in the order of the terminations.", "The slab is bare and stoichiometric. A learned potential (PET-OMat) chose its cut and starting positions, from which r²SCAN relaxed it, with its middle held. A reconstruction may have been missed, and no other thickness was tried.", "The remaining notes are on the crystal's structure and ground state.", "A real form can lie above another if it is made at high pressure or temperature. DFT can also misrank two forms, as r²SCAN puts rutile above anatase, and hcp Co above bcc.", "r²SCAN can give a metal moments that are too large, or that the real one lacks, and can choose the wrong order."], "caution": "The crystal's structure or ground state is in some doubt; see the notes after the results.", "values": {"mean_surface_energy_J_per_m2": 2.24, "work_function_eV": [4.66, 3.4], "mean_tensile_surface_stress_averaged_over_directions_N_per_m": 2.2, "outer_atoms_move_out_from_slab_middle_A": [{"V": -0.31, "Si": 0.0}, {"V": 0.04}], "moment_within_spheres_of_topmost_atoms_μB": [{"V": 0.05}, {"V": 1.77}], "their_moment_within_spheres_in_the_crystal_μB": [{"V": 0.73}, {"V": 0.27}]}, "structure": {"cell": {"a": 7.106, "c": 4.802}, "sites": [["V", "4d", "1/3", "2/3", 0], ["V", "6g", 0.2463, 0, 0.25], ["Si", "6g", 0.6047, 0, 0.25]], "relaxed_in": "r²SCAN", "starting_structure": "a calculated one from the Materials Project", "slab": {"atoms": 48, "thickness_A": 14.4, "surface_cell": {"a": 7.11, "b": 7.11, "gamma": 120.0}}}, "ground_state": {"method": "r²SCAN", "program": "dft", "energy_above_hull_meV_per_atom": 45, "magnetic_order": "ferrimagnetic", "kind_of_order_is_decided_in_this_method": false}, "notes_on_the_results": {"notes": ["Another cut of this face gives 2.3 J/m².", "The remaining notes are on the crystal's structure and ground state.", "The crystal lies 45 meV per atom above another structure of this formula, a measured one (COD 1539602) in space group I4/mcm.", "The magnetic order is undecided, since the lowest states are too close to rank with confidence."]}, "run_times": {"this_property": ["The learned potential PET-OMat, first guess at the structure, which DFT may not use (16 atoms): 10 s on 4 vCPUs (AMD EPYC).", "The learned potential PET-OMat, screening and relaxations of candidate slabs, 4 runs (at most 96 atoms): from 57 s (1 face) to 4.0 min (11 faces) on 16 vCPUs (AMD EPYC), summing to 7.5 min.", "r²SCAN relaxation in a fixed cell, 3 runs (spin-polarised, cell with vacuum): from 59 s (32 atoms, 48 k-points, 4 steps) to 2.2 min (48 atoms, 36 k-points, 5 steps) on 16 vCPUs (AMD EPYC), summing to 4.5 min.", "r²SCAN single point, 8 runs (spin-polarised): from 17 s (16 atoms, 896 k-points) to 7.5 min (48 atoms, 56 k-points, cell with vacuum) on 16 vCPUs (AMD EPYC), summing to 16 min.", "r²SCAN relaxation in a fixed cell (48 atoms, 30 k-points, spin-polarised, cell with vacuum, 6 steps): 2.1 h on 16 vCPUs (AMD EPYC).", "r²SCAN relaxation in a fixed cell (48 atoms, 30 k-points, spin-polarised, cell with vacuum, 6 steps): 88 min on 32 vCPUs (AMD EPYC).", "r²SCAN relaxation in a fixed cell, with its SCF unconverged (48 atoms, 30 k-points, spin-polarised, cell with vacuum): 18 min on 16 vCPUs (AMD EPYC).", "Together these used 94 vCPU-hours.", "These runs were for 5 cuts of its faces together."]}}